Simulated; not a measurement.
{"formula": "ScBr3", "space_group": "C2/m", "property": "relaxed structure and formation energy", "method": {"name": "r²SCAN+rVV10", "program": "dft", "known_error": "On layered crystals in our tests, it missed measured formation enthalpies by 0.08 eV per atom and volumes by 1.9% on average. Its competing phases and elements may have used any of our builds. Put on one zero, their energies agreed within 0.13 meV per atom in nine of ten, but about one magnetic run in fifty ended in another state."}, "notes": ["A learned potential took the relaxation's first steps, and DFT finished it. No distortion of lower symmetry was looked for, except any that an order of spins or orbitals brings, so the crystal may be unstable against one.", "The hull is built from a list of measured and predicted phases of these elements, in the same method. Most of those were relaxed by a learned potential and then loosely by DFT, which in a few left the potential's cell as it was.", "In our tests the cohesive energies of 22 transition metals missed by 0.4 eV per atom on average, and a compound carries its elements' errors in proportion.", "A label such as Br1 counts that element's sites, in the structure's order.", "The formation energy is relative to hcp Sc (ferromagnetic in r²SCAN+rVV10, unlike the real metal; the moments lower that metal by about 40 meV per Sc atom) and solid Br₂.", "The gap of a halide in r²SCAN+rVV10 is typically 25 to 35% too narrow, by our tests."], "caution": "Some of these results are doubtful; see the notes after them.", "values": {"formation_energy_eV_per_atom": -1.952, "energy_above_hull_meV_per_atom": 0, "cohesive_energy_eV_per_atom": 4.12, "band_gap_eV": 3.15, "gap_is_direct": true, "least_direct_gap_eV": 3.15, "density_g_per_cm3": 3.92, "volume_Å3_per_atom": 30.17, "magnetic_order": "none", "dimensions_of_bonding": 2, "is_polar": false, "nearest_neighbours_Å": {"Sc–Br": 2.64}, "neighbours": {"Sc": "6 Br (2 at 2.64 and 4 at 2.65 Å) [ScBr₆ octahedron, angles 87 to 93°]", "Br1": "2 Sc at 2.65 Å (93° apart)", "Br2": "2 Sc at 2.64 and 2.65 Å (93° apart)"}, "shortest_distances_of_other_pairs_Å": {"Sc–Sc": 3.84}, "lowest_mixture_of_other_formulas": [{"formula": "ScBr4", "space_group": "C2/m", "share_of_atoms": 0.625, "formation_energy_eV_per_atom": -1.509, "structure_is_from": "OQMD"}, {"formula": "ScBr2", "space_group": "R3m", "share_of_atoms": 0.375, "formation_energy_eV_per_atom": -1.782, "structure_is_from": "Alexandria"}], "energy_above_that_mixture_meV_per_atom": -340}, "measured": ["Measured on ScBr3 (R-3): cohesive energy 3.68 eV per atom (heats of formation).", "Measured on ScBr3 (R-3): density 3.91 g/cm³ (293 K).", "Measured on ScBr3 (R-3): density 3.914 g/cm³.", "Measured on ScBr3 (R-3): formation enthalpy -751 kJ/mol (298 K).", "Measured on ScBr3 (R-3): formation enthalpy -743.1 kJ/mol (298 K).", "Measured on ScBr3 (R-3): formation enthalpy -179.4 kcal/mol, or -1.945 eV/atom (298 K).", "Measured on ScBr3 (R-3): optical gap 3.5 eV (p to d band edge, approximate, optical absorption)."], "structure": {"cell": {"a": 6.662, "b": 11.524, "c": 6.663, "beta": 109.31}, "sites": [["Sc", "4g", 0, 0.1665, 0], ["Br", "4i", 0.2281, 0, 0.2448], ["Br", "8j", 0.2457, 0.1748, 0.7592]], "relaxed_in": "r²SCAN+rVV10", "before_relaxation": {"source": "a calculated one from the Alexandria database", "space_group": "C2/m", "cell": {"a": 6.805, "b": 11.783, "c": 7.293, "beta": 107.94}, "sites": [["Sc", "4g", 0, 0.1665, 0], ["Br", "4i", 0.2109, 0, 0.2233], ["Br", "8j", 0.246, 0.1809, 0.7779]]}}, "notes_on_the_results": {"notes": ["Through its 6 Br, Sc shares edges with 3 Sc.", "The strongest bonds, judged by their lengths, form layers, and the shortest contact between those is Br–Br at 3.88 Å.", "Another structure of this formula, one built by analogy with a form of ScCl₃, in space group R-3, lies 2 meV per atom below the crystal, which counts as a tie, and has nearly the same volume.", "No moments survive from a start with parallel spins.", "The band gap is direct, at the zone-boundary point k = (0, 1, 0). Here k is in the reciprocal axes of the conventional cell."]}, "run_times": {"relaxation_and_ground_state": ["The learned potential PET-MAD, first guess at the structure, which DFT may not use (8 atoms): 10 s on 4 vCPUs (AMD EPYC).", "r²SCAN+rVV10 single point (8 atoms, 32 k-points, spin-polarised): 15 s on 4 vCPUs (Intel Xeon).", "r²SCAN+rVV10 relaxation (8 atoms, 32 k-points, 6 steps): 17 s on 4 vCPUs (Intel Xeon).", "r²SCAN+rVV10 relaxation (8 atoms, 180 k-points, 3 steps): 10 s on 16 vCPUs (Intel Xeon).", "r²SCAN+rVV10 single point with band energies (8 atoms, 36 k-points, bands at 97 k-points): 5 s on 16 vCPUs (Intel Xeon).", "r²SCAN+rVV10 single point with band energies (8 atoms, 36 k-points, bands at 10 k-points): 9 s on 4 vCPUs (Intel Xeon).", "Together these used 7.4 vCPU-minutes."]}}